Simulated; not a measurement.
{"formula": "LiCeYS4", "space_group": "Imma", "property": "electric field gradients and quadrupole couplings", "method": {"name": "r²SCAN+rVV10", "program": "dft", "known_error": "In our tests on 74 crystals, 83 quadrupole couplings of various elements lay typically 10% from the measured ones, and within 25% four times in five, though small ones can be far off."}, "notes": ["The gradients are for atoms at rest. Vzz is the tensor's principal value of largest size. A coupling is the size of eQVzz/h, for the isotope's tabulated quadrupole moment Q (Stone, IAEA, INDC(NDS)-0833, 2021). A site's number counts its element's sites in the structure's order.", "Spin–orbit coupling is left out, which can move the gradients at and beside Ce. In our tests it moved some heavy elements' by next to nothing, and Bi's in Bi₂Se₃ by over half.", "The remaining notes are on the crystal's structure and ground state.", "r²SCAN leaves the 4f electron of trivalent Ce at the Fermi level, which can make an insulator a metal. A partly filled 4f shell has several states in r²SCAN, and a calculation can end in one that is up to 0.1 eV per atom above the lowest.", "The gap in r²SCAN+rVV10 is typically 20 to 30% too narrow, by our tests."], "caution": "Some of these results are doubtful; see the notes after them.", "values": {"sites": {"Li": {"Vzz_1e21_V_per_m2": -0.029, "asymmetry": 0.5, "Vzz_axis": "along b", "isotope": "7Li", "quadrupole_coupling_size_MHz": 0.029, "highest_NQR_line_MHz": 0.015}, "Ce": {"Vzz_1e21_V_per_m2": -5.8, "asymmetry": 0.95}, "Y": {"Vzz_1e21_V_per_m2": 1.41, "asymmetry": 0.61}, "S1": {"Vzz_1e21_V_per_m2": -0.51, "asymmetry": 0.97, "isotope": "33S", "quadrupole_coupling_size_MHz": 0.862, "highest_NQR_line_MHz": 0.494}, "S2": {"Vzz_1e21_V_per_m2": 0.58, "asymmetry": 0.21, "isotope": "33S", "quadrupole_coupling_size_MHz": 0.969, "highest_NQR_line_MHz": 0.488}}}, "structure": {"cell": {"a": 7.828, "b": 8.101, "c": 11.129}, "sites": [["Li", "4e", 0, 0.25, 0.6343], ["Ce", "4a", 0, 0, 0], ["Y", "4c", 0.25, 0.25, 0.25], ["S", "8h", 0, 0.0153, 0.2428], ["S", "8i", 0.2355, 0.25, 0.0042]], "relaxed_in": "r²SCAN+rVV10", "starting_structure": "a calculated one from the Alexandria database"}, "ground_state": {"method": "r²SCAN+rVV10", "program": "dft", "energy_above_hull_meV_per_atom": 84, "magnetic_order": "none"}, "notes_on_the_results": {"notes": ["Where the asymmetry is near 1, Vzz's sign and axis say little.", "The remaining notes are on the crystal's structure and ground state.", "Its Ce comes out tetravalent, with no moment, which is doubtful in a compound without N, O, F or Cl: in our tests Ce was trivalent in all 30 such compounds that had a gap and a measured structure, though most of their formulas ask for that. So the real crystal, if it exists, may have moments on Ce, and then a narrower gap or none, whatever the method's usual error."]}, "run_times": {"this_property": ["r²SCAN+rVV10 single point with electric field gradients (14 atoms, 5×5×5 k-mesh): 2.1 min on 4 vCPUs (Intel Xeon)."]}}